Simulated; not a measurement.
{"formula": "MgNiSn3", "space_group": "C2/m", "property": "relaxed structure and formation energy", "method": {"name": "r²SCAN", "program": "dft", "known_error": "On alloys and other crystals with few anions or none in our tests, it missed measured formation enthalpies by 0.05 eV per atom and volumes by 1.5% on average. Its competing phases and elements may have used any of our builds. Put on one zero, their energies agreed within 0.13 meV per atom in nine of ten, but about one magnetic run in fifty ended in another state."}, "notes": ["The values with spin–orbit coupling rest on a further run, with no atom moved. All the others leave it out.", "The hull is built from a list of measured and predicted phases of these elements, in the same method. Most of those were relaxed by a learned potential and then loosely by DFT, which in a few left the potential's cell as it was.", "In our tests the cohesive energies of 22 transition metals missed by 0.4 eV per atom on average, and a compound carries its elements' errors in proportion.", "The states at the Fermi level are averaged over about 0.1 eV.", "A label such as Sn1 counts that element's sites, in the structure's order.", "The formation energy is relative to hcp Mg, ferromagnetic fcc Ni and grey Sn.", "Our list of phases has no other structure of this formula, so none was compared.", "r²SCAN puts grey tin, the reference for Sn, about 0.1 eV per atom too far below white tin, the metal (against the real difference in Mehl et al., arXiv:2010.07168). So a metal's formation energy can be about 0.1 eV too high for each Sn atom, as our fit to measured intermetallics also finds, with a wide scatter. That changes its energy above the hull only where elemental Sn is a competing phase."], "values": {"formation_energy_eV_per_atom": -0.02, "energy_above_hull_meV_per_atom": 144, "cohesive_energy_eV_per_atom": 3.25, "band_gap_eV": 0.0, "states_at_fermi_level_per_eV_per_atom": 0.37, "unenhanced_sommerfeld_coefficient_mJ_per_K2_per_mol_of_atoms": 0.88, "density_g_per_cm3": 6.56, "volume_Å3_per_atom": 22.22, "magnetic_order": "none", "formation_energy_with_spin_orbit_eV_per_atom": -0.018, "band_gap_with_spin_orbit_eV": 0.0, "states_at_fermi_level_with_spin_orbit_per_eV_per_atom": 0.38, "dimensions_of_bonding": 3, "is_polar": false, "nearest_neighbours_Å": {"Ni–Sn": 2.57, "Mg–Ni": 2.82}, "neighbours": {"Mg": "2 Ni at 2.82 Å, 6 Sn at 2.90 to 3.09 Å and 3 Mg (2 at 3.46 and 1 at 3.48 Å)", "Ni": "6 Sn at 2.57 to 2.69 Å and 2 Mg at 2.82 Å", "Sn1": "2 Ni at 2.57 Å (85° apart), 1 Mg at 2.97 Å and 7 Sn at 3.28 to 3.48 Å", "Sn2": "3 Ni (2 at 2.68 and 1 at 2.69 Å), 1 Mg at 2.90 Å and 7 Sn at 3.23 to 3.48 Å", "Sn3": "1 Ni at 2.67 Å, 5 Sn (1 at 2.97, 2 at 3.29 and 2 at 3.46 Å) and 4 Mg (2 at 3.02 and 2 at 3.09 Å)"}, "shortest_distances_of_other_pairs_Å": {"Ni–Ni": 3.46}, "lowest_mixture_of_other_formulas": [{"formula": "MgNiSn", "space_group": "Pnma", "share_of_atoms": 0.6, "formation_energy_eV_per_atom": -0.274, "structure_is_from": "Alexandria"}, {"formula": "Sn", "share_of_atoms": 0.4}], "energy_above_that_mixture_meV_per_atom": 144}, "structure": {"cell": {"a": 20.782, "b": 3.463, "c": 6.336, "beta": 103.03}, "sites": [["Mg", "4i", 0.0835, 0, 0.125], ["Ni", "4i", 0.3465, 0, 0.0941], ["Sn", "4i", 0.1417, 0, 0.599], ["Sn", "4i", 0.2261, 0, 0.1839], ["Sn", "4i", 0.4767, 0, 0.2602]], "relaxed_in": "r²SCAN", "before_relaxation": {"source": "a calculated one from the Alexandria database", "space_group": "P-1", "cell": {"a": 3.419, "b": 6.552, "c": 10.66, "alpha": 105.73, "beta": 91.11, "gamma": 103.14}, "sites": [["Mg", "2i", 0.0215, 0.038, 0.1779], ["Ni", "2i", 0.313, 0.6123, 0.7032], ["Sn", "2i", 0.1452, 0.2716, 0.4625], ["Sn", "2i", 0.3191, 0.6879, 0.2725], ["Sn", "2i", 0.3681, 0.6936, 0.961]]}}, "notes_on_the_results": {"notes": ["DFT reaches this structure both by itself and after a learned potential has taken the relaxation's first steps. No distortion of lower symmetry was looked for, except any that an order of spins or orbitals brings, so the crystal may be unstable against one.", "The crystal's relaxation began in space group P-1 with 10 atoms in the primitive cell, and ended within 0.03 Å of the higher symmetry of space group C2/m.", "No lower state came from starting with parallel or opposed spins."]}, "run_times": {"relaxation_and_ground_state": ["The learned potential PET-OMat, first guess at the structure, which DFT may not use (10 atoms): 9 s on 4 vCPUs (AMD EPYC).", "r²SCAN single point, 2 runs (10 atoms, 48 k-points, spin-polarised): 33 to 36 s each on 4 vCPUs (Intel Xeon).", "r²SCAN single point, 12 runs: from 7 s (10 atoms, 180 k-points, light settings) to 38 s (20 atoms, 99 k-points, spin-polarised, light settings) on 16 vCPUs (Intel Xeon), summing to 4.8 min.", "r²SCAN relaxation, 4 runs (10 atoms): from 10 s (80 k-points, 4 steps) to 90 s (448 k-points, 12 steps) on 16 vCPUs (Intel Xeon), summing to 3.4 min.", "r²SCAN single point with band energies (10 atoms, 240 k-points, bands at 574 k-points): 29 s on 16 vCPUs (Intel Xeon).", "r²SCAN single point with density of states (10 atoms, 108 k-points, 864-point k-mesh for the density of states): 28 s on 16 vCPUs (Intel Xeon).", "r²SCAN+SOC single point with density of states (10 atoms, 108 k-points, 864-point k-mesh for the density of states): 2.2 min on 16 vCPUs (Intel Xeon).", "Together these used 3.1 vCPU-hours."]}}